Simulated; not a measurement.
{"formula": "IrS2", "space_group": "Pnma", "property": "point defect", "of": {"defect": "O on S's site", "site": ["S", "4c", 0.4914, 0.25, 0.723]}, "method": {"name": "HSE06 supercell at one k-point, with the atoms held where r²SCAN left them after a search in PBEsol, and corrected for its size", "program": "VASP 6.6.1, with our DFT code for the band gap and the permittivities, and pydefect 0.10.1 for the correction", "known_error": "This sort of defect wasn't checked systematically, but donors' levels deeper than 0.1 eV were 0.3 eV from measured ones on average, and anion vacancies' 0.5 eV."}, "notes": ["VASP then ran HSE06 on three of the defect's structures and on the perfect cell, with the atoms held. Those are the states that were stable in r²SCAN or might become so, and the hybrid hasn't tested any other charge. The valence-band top is the perfect cell's highest level, moved by r²SCAN's step from its k-point to the true top, and the gap of 1.1 eV is HSE06's by our DFT code. These values leave out spin–orbit coupling, which hardly changes the ground state's gap.", "An electron that might trap itself beside it wasn't sought."], "caution": "Some of these results are doubtful; see the notes after them.", "structure": {"cell": {"a": 19.949, "b": 3.58, "c": 5.655}, "sites": [["Ir", "4c", 0.0773, 0.25, 0.0733], ["Ir", "4c", 0.3038, 0.25, 0.0588], ["S", "4c", 0.1237, 0.25, 0.4531], ["S", "4c", 0.2633, 0.25, 0.6792], ["S", "4c", 0.3591, 0.25, 0.4366], ["S", "4c", 0.4914, 0.25, 0.723]], "relaxed_in": "r²SCAN", "starting_structure": "a measured one from the Crystallography Open Database"}, "values": {"stable_charges": null, "transition_levels": null}, "ground_state": {"method": "r²SCAN", "program": "our DFT code", "energy_above_hull_meV_per_atom": 0, "magnetic_order": "none"}, "notes_on_the_results": {"notes": ["Charges from +2 to −2 were calculated, in a supercell of 96 atoms whose images lie 9.1 Å apart. There, at one mean-value k-point, away from Γ, VASP relaxed 17 defect structures with PBEsol, and then, with r²SCAN, the best at each charge that the defect held. A relaxation stops, often at its first step in the second functional, once it is predicted to gain under 4 meV more in the first or 8 meV in the second, and that gain is counted. One that runs out of steps may have up to 50 meV left. The size correction (after Kumagai and Oba) uses a static permittivity of 14.5 to 18.8 by axis. Of three sites it is on the one that is lowest at a charge of 0, by 0.46 and 0.81 eV in PBEsol. Its other charges were started only there, and on another site its levels may differ. Of the four sites that S has, only three were calculated.", "Its levels in HSE06 aren't settled, since not every run finished soundly.", "Counting from the valence-band top, the study from r²SCAN's energies, in the same gap, has no level in the gap.", "These further numbers aren't settled. By HSE06's own states, at +1 and 0, the charge is 0 throughout the gap.", "The remaining notes are on the crystal's structure and ground state.", "Only estimates put some other structures of this formula higher, so one may still be lower. They rest partly on stored DFT results in our DFT code's r²SCAN, and partly on a structure that a learned potential relaxed, and DFT didn't.", "At its size, the gap in r²SCAN is typically 20 to 40% too narrow, by our tests, and can be under half the real one."]}, "run_times": {"this_property": ["Our DFT code, r²SCAN single point (24 atoms, 24 k-points): 14 s on 4 vCPUs (AMD EPYC).", "Our DFT code, HSE06 single point with band energies (24 atoms, 42 k-points, bands at 4 k-points): 3.2 min on 32 vCPUs (AMD EPYC).", "Our DFT code, r²SCAN single point with band energies (24 atoms, 80 k-points, bands at 4 k-points): 9 s on 16 vCPUs (AMD EPYC).", "Our DFT code, r²SCAN DFPT Γ-point phonons, permittivity and Born charges with their ground state (24 atoms, 96 k-points, further k-points of its own for the field's response): 4.4 min on 16 vCPUs (AMD EPYC).", "pydefect, finite-size charge corrections, 16 runs: 2 to 4 s each on 4 vCPUs, summing to 39 s.", "Its runs, timed or not, include those on the perfect crystal, and the semilocal search for the defect's structures."]}}